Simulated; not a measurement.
{"formula": "SrSnBr4", "space_group": "P2/m", "property": "Bader charges", "method": {"name": "r²SCAN+rVV10, with Bader's analysis of the density", "program": "our DFT code", "known_error": "In our tests on over 100 crystals, our DFT code's and VASP's mean charges of an element differed by 0.01 e in the median, and by about 0.3 e at most, in perchlorates, where our DFT code's match a calculation with all the electrons."}, "notes": ["Sites are numbered by element in the order of the structure's list, and are given only where an element's atoms differ by 0.05 e or more.", "A Bader charge is not an oxidation state: in a salt it's usually smaller, and in an alloy it also counts how the atoms share the space.", "Our own script averages the atoms' charges, and gives any maximum of the density on a bond between two like atoms of a non-metal or metalloid to those atoms.", "The values leave out spin–orbit coupling.", "The remaining notes are on the crystal's structure and ground state.", "The gap of a halide in r²SCAN+rVV10 is typically 25 to 35% too narrow, by our tests."], "values": {"mean_charges_e": {"Sr": 1.58, "Sn": 1.19, "Br": -0.69}, "charges_of_unlike_sites_e": {"Br1": -0.66, "Br2": -0.72}, "mean_basin_volumes_Å3": {"Sr": 19.5, "Sn": 24.0, "Br": 41.3}}, "structure": {"cell": {"a": 6.201, "b": 4.425, "c": 7.695, "beta": 90.26}, "sites": [["Sr", "1a", 0, 0, 0], ["Sn", "1f", 0, 0.5, 0.5], ["Br", "2m", 0.2574, 0, 0.3378], ["Br", "2n", 0.2592, 0.5, 0.8287]], "relaxed_in": "r²SCAN+rVV10", "starting_structure": "a calculated one from the Alexandria database"}, "ground_state": {"method": "r²SCAN+rVV10", "program": "our DFT code", "energy_above_hull_meV_per_atom": 56, "magnetic_order": "none"}, "run_times": {"this_property": ["Our DFT code, r²SCAN+rVV10 single point with Bader charges (6 atoms, 180 k-points): 21 s on 4 vCPUs (Intel Xeon)."]}}